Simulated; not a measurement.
{"reaction": "AsH2(NHtBu) → AsH + tBuNH2", "what": "Reductive elimination of H–NHtBu from (tert-butylamino)arsine, in the gas", "ligands": {"NHtBu": "tert-butylamido"}, "about": "Each species is calculated as one uncharged molecule in vacuum, in its lowest form found, whatever its form in a real solid, liquid or vapour. Molecules are chosen to fill series, and some have never been made.", "series": ["Reductive elimination of H–NHtBu from MH2(NHtBu), in the gas", "Reductive elimination of H–X from AsH2X, in the gas"], "method": {"program": "The DFT code, in Gaussian basis sets, with all electrons and scalar relativity (X2C).", "structures": "Shapes, conformers and spins were searched with the learned potential OrbMol-v2. The lowest few of each spin were then relaxed in PBE0-D3(BJ), which also gave the harmonic vibrations. That used x2c-TZVPPall on C and H, and the energies' basis on other atoms.", "energies": "Single points on those structures, each with a search for lower electronic states, in x2c-TZVPPall (quadruple zeta from K on) with added diffuse functions, and with no counterpoise correction. Open shells are unrestricted, and so is a singlet where that lowers it. Each species has the spin that is lowest in ωB97M-V, which is the main method. ωB97M(2) is a double hybrid.", "CCSD(T)": "On restricted Hartree–Fock orbitals, in x2c-TZVPPall, plus MP2's change on going to x2c-QZVPPall with added diffuse functions. Hf to Hg instead have cc-pwCVTZ-PP and cc-pwCVQZ-PP, with core potentials. The valence is correlated, with any shells just under it, and the rest is frozen. It isn't extrapolated to a complete basis.", "thermal_terms": "An ideal gas at 1 bar, of rigid rotors with PBE0-D3(BJ)'s unscaled harmonic vibrations. The entropy of modes under about 100 cm⁻¹ is damped by Grimme's formula. Only one conformer counts, so entropies and free energies of floppy molecules are rough. All the methods share these terms, and the spin–orbit shift.", "charges_and_bond_orders": "Intrinsic charges and spin populations come from the DFT code's own form of intrinsic atomic orbitals, and bond orders are Wiberg–Mayer indices in similar orbitals.", "spin_orbit_coupling": "Only degenerate radicals' first-order lowering is counted, from their PBE0 orbitals, or for a free atom from the DFT code's built-in PBE atom."}, "check_against_measurements": "This reaction counts as unchecked, as the check had too few cases like it. On 16 measured enthalpies of reductive elimination (of H2, CH4, SiH4 or a halogen, mostly from groups 13 and 14), ωB97M-V is off by a mean of 11 kJ/mol (3.7%), and passes the marks that were set beforehand.", "check_of_the_search": "Of 139 random reactions that were searched again, with 2.5 times the effort and other random starts, 0 of 263 species and 2 of 32 saddles came out over 4 kJ/mol lower. The largest fall in a barrier was 41 kJ/mol (13%). The reaction enthalpies moved by a mean of 0.1 kJ/mol (0.04%). That leaves out 1 whose repeat hadn't ended.", "products_less_reactants": {"enthalpy_at_298_K_kJ_per_mol": {"ωB97M-V": 115.4, "PBE0-D3(BJ)": 120.0, "r²SCAN-D4": 117.0, "ωB97M(2)": 124.4, "CCSD(T)": 115.6}, "agreement": "The 5 values agree on its sign. They span 9 kJ/mol, or 8% of ωB97M-V's.", "its_parts_kJ_per_mol": {"ωB97M-V electronic energy": 114.1, "spin–orbit shift": -0.7, "PBE0-D3(BJ) zero-point energy": -2.2, "heating to 298 K": 4.3}, "PBE0-D3(BJ)_entropy_at_298_K_J_per_mol_K": 151, "ωB97M-V_Gibbs_energy_at_1_bar_kJ_per_mol": {"298 K": 70, "500 K": 39, "700 K": 9}, "D3(BJ)_dispersion's_part_of_PBE0's_value_kJ_per_mol": 11.9}, "barrier": {"path": "One step, in the reactant's spin, in which a hydrogen moves from the centre to the ligand, which leaves. No other mechanism was searched, and one may be faster. No saddle in the product's spin was searched, nor the crossing to it, so the real rate may be higher or lower by powers of ten.", "search": "It's the lowest found in 24 tries with the learned potential OrbMol-v2, refined in PBE0-D3(BJ). Only the potential's own saddle, which lies close by, was followed downhill to both sides.", "check_against_measurements": "This reaction counts as unchecked, as the check had too few cases like it. A check on 9 measured activation energies (of β-hydride elimination from alkyls of B, Al and Ga, and of the decay of SiH4, Si2H6 and GeH4) missed its marks, as only 5 gave a saddle in PBE0. With ωB97M-V added for such saddles, 9 of the same cases give one, and ωB97M-V is off by a mean of 10 kJ/mol (6.3%), and most on Si2H6, whose saddle lies under its products. Its changes between like molecules are 83% off, and too few are clear for a verdict.", "notes": ["The saddle is a singlet, and leads to products of that spin or to their complex. Reaching the triplet product needs a change of spin, and a saddle in that spin may lie lower."], "from_the_separate_reactants_to_the_saddle_without_tunnelling": {"enthalpy_at_298_K_kJ_per_mol": {"ωB97M-V": 186.2, "PBE0-D3(BJ)": 175.8, "r²SCAN-D4": 169.5, "ωB97M(2)": 185.5, "CCSD(T)": 180.9}, "agreement": "The 5 values agree on its sign. They span 17 kJ/mol, or 9% of ωB97M-V's.", "its_parts_kJ_per_mol": {"ωB97M-V electronic energy": 193.2, "spin–orbit shift": 0.0, "PBE0-D3(BJ) zero-point energy": -7.0, "heating to 298 K": 0.0}, "PBE0-D3(BJ)_entropy_at_298_K_J_per_mol_K": 1, "ωB97M-V_Gibbs_energy_at_1_bar_kJ_per_mol": {"298 K": 186, "500 K": 186, "700 K": 187}, "D3(BJ)_dispersion's_part_of_PBE0's_value_kJ_per_mol": 0.1}, "saddle_in_PBE0-D3(BJ)": {"imaginary_wavenumber_cm⁻¹": 1513, "breaking": [{"bond": "As–H", "length_Å": 1.655, "order": 0.6}, {"bond": "As–N", "length_Å": 2.021, "order": 0.91}], "forming": [{"bond": "N–H", "length_Å": 1.367, "order": 0.34}], "moving_hydrogen's_intrinsic_charge_e": 0.2, "centre's_intrinsic_charge_e": -0.04, "atoms_Å": "As 0.000 0.000 0.000; H -0.768 0.833 -1.207; H 0.645 -0.735 -1.166; C -1.696 -1.874 -2.510; C -2.464 -1.273 -1.345; C -3.868 -0.886 -1.793; C -2.523 -2.254 -0.183; N -1.797 -0.022 -0.926; H -0.689 -2.165 -2.208; H -1.617 -1.157 -3.329; H -2.209 -2.764 -2.875; H -4.418 -1.766 -2.130; H -4.431 -0.437 -0.971; H -3.824 -0.169 -2.614; H -1.519 -2.436 0.211; H -3.140 -1.862 0.628; H -2.941 -3.210 -0.500; H -2.390 0.526 -0.315"}}, "rates": {"method": "Transition-state theory for this one path, with no tunnelling or recrossing. It's capped where the step or its reverse would outrun the collisions of hard spheres 5 Å across. No saddle in the product's spin was searched, nor the crossing to it, so the real rate may be higher or lower by powers of ten. It's the forward rate alone, in the high-pressure limit, so a small molecule at a reactor's pressure can be far slower, and a surface far faster. The rates aren't checked against measurements, and an error of 10 kJ/mol changes one 8-fold at 300 °C. The methods share their entropies, whose error can be tenfold too, and isn't in the spread.", "200 °C": {"log10_of_the_rate_per_s": {"ωB97M-V": -7.5, "PBE0-D3(BJ)": -6.4, "r²SCAN-D4": -5.7, "ωB97M(2)": -7.5, "CCSD(T)": -7.0}, "spread_across_methods_in_powers_of_ten": 1.8, "in_ωB97M-V": {"set_by": "the saddle", "ΔH_kJ_per_mol": 186, "log10_of_the_prefactor_of_exp(−ΔH/RT)_per_s": 12.9}}, "300 °C": {"log10_of_the_rate_per_s": {"ωB97M-V": -3.9, "PBE0-D3(BJ)": -3.0, "r²SCAN-D4": -2.4, "ωB97M(2)": -3.8, "CCSD(T)": -3.4}, "spread_across_methods_in_powers_of_ten": 1.5, "in_ωB97M-V": {"set_by": "the saddle", "ΔH_kJ_per_mol": 185, "log10_of_the_prefactor_of_exp(−ΔH/RT)_per_s": 13.0}}, "400 °C": {"log10_of_the_rate_per_s": {"ωB97M-V": -1.3, "PBE0-D3(BJ)": -0.5, "r²SCAN-D4": 0.0, "ωB97M(2)": -1.3, "CCSD(T)": -0.9}, "spread_across_methods_in_powers_of_ten": 1.3, "in_ωB97M-V": {"set_by": "the saddle", "ΔH_kJ_per_mol": 185, "log10_of_the_prefactor_of_exp(−ΔH/RT)_per_s": 13.0}}}, "species": [{"species": "AsH2(NHtBu)", "name": "(tert-butylamino)arsine", "formula": "C4H12AsN", "spin": "singlet", "starts_relaxed": {"by the learned potential": 32, "by DFT, until clearly higher": 2}, "in_PBE0-D3(BJ)": {"bonds_to_the_centre": [{"ligand": "H", "count": 1, "distances_Å": {"As–H": 1.534}, "bond_order": 0.94, "relaxed_force_constant_N_per_m": 255, "ligand's_intrinsic_charge_e": -0.07}, {"ligand": "H", "count": 1, "distances_Å": {"As–H": 1.52}, "bond_order": 0.96, "relaxed_force_constant_N_per_m": 276, "ligand's_intrinsic_charge_e": -0.04}, {"ligand": "NHtBu", "count": 1, "distances_Å": {"As–N": 1.843}, "bond_order": 0.96, "relaxed_force_constant_N_per_m": 290, "ligand's_intrinsic_charge_e": -0.26}], "angles_degrees": {"H–As–H": [91], "H–As–N": [97, 102]}, "centre's_charge_e": {"intrinsic": 0.37, "Bader": 1.05}, "dipole_moment_D": 1.12, "highest_filled_level_eV": -6.76, "orbital_gap_eV": 6.42, "zero_point_energy_kJ_per_mol": 405.3, "entropy_at_298_K_J_per_mol_K": 381, "strongest_harmonic_infrared_bands_[cm⁻¹,km/mol]": [[539, 54], [1256, 89], [2109, 140], [2183, 106], [3134, 76]], "atoms_Å": "As 0.000 0.000 0.000; H 0.775 -0.974 -0.897; H -0.034 -1.020 1.127; C -1.634 -1.784 -2.537; C -2.271 -1.476 -1.183; C -3.766 -1.239 -1.367; C -2.057 -2.641 -0.230; N -1.731 -0.249 -0.583; H -0.556 -1.924 -2.440; H -1.810 -0.965 -3.240; H -2.052 -2.696 -2.969; H -4.244 -2.110 -1.818; H -4.240 -1.035 -0.406; H -3.945 -0.383 -2.025; H -0.996 -2.867 -0.107; H -2.477 -2.415 0.751; H -2.544 -3.537 -0.620; H -2.001 0.560 -1.125"}}, {"species": "AsH", "name": "arsenic monohydride", "formula": "HAs", "spin": "triplet", "⟨S²⟩_in_ωB97M-V": 2.004, "spins_tried": ["singlet", "triplet"], "starts_relaxed": {"by the learned potential": 18, "by DFT, until clearly higher": 2}, "in_PBE0-D3(BJ)": {"bonds_to_the_centre": [{"ligand": "H", "count": 1, "distances_Å": {"As–H": 1.528}, "bond_order": 1.0, "relaxed_force_constant_N_per_m": 274, "ligand's_intrinsic_charge_e": -0.01}], "centre's_charge_e": {"intrinsic": 0.01, "Bader": 0.28}, "centre's_intrinsic_spin_population": 2.05, "dipole_moment_D": 0.14, "highest_filled_level_eV": -6.99, "orbital_gap_eV": 4.14, "zero_point_energy_kJ_per_mol": 12.9, "entropy_at_298_K_J_per_mol_K": 208, "strongest_harmonic_infrared_bands_[cm⁻¹,km/mol]": [[2162, 119]], "atoms_Å": "As 0.000 0.000 0.000; H -1.428 -0.419 0.349"}}, {"species": "tBuNH2", "name": "tert-butylamine", "formula": "C4H11N", "smiles": "CC(C)(C)N", "spin": "singlet"}], "run_times": ["search over shapes, conformers and spins, with the learned potential OrbMol-v2, 3 runs (2 to 18 atoms): 13 to 67 s each on 4 vCPUs (AMD EPYC, Intel Xeon).", "PBE0-D3(BJ) relaxations and vibrations, in the DFT code (18 atoms): 141 s on 8 vCPUs (AMD EPYC).", "single points in four functionals, with PBE0's charges and bond orders, in the DFT code, 2 runs (18 atoms): 75 to 88 s each on 8 vCPUs (AMD EPYC).", "PBE0-D3(BJ) relaxations and vibrations, in the DFT code, 2 runs (2 to 16 atoms): 11 to 31 s each on 4 vCPUs (AMD EPYC).", "single points in four functionals, with PBE0's charges and bond orders, in the DFT code, 2 runs (2 to 16 atoms): 10 to 60 s each on 4 vCPUs (AMD EPYC).", "CCSD(T) in a triple-zeta basis, and MP2 in a quadruple-zeta one, in the DFT code, 3 runs (16 to 18 atoms): 29 to 203 s each on 16 vCPUs (AMD EPYC).", "CCSD(T) in a triple-zeta basis, and MP2 in a quadruple-zeta one, in the DFT code (2 atoms): 4 s on 4 vCPUs (AMD EPYC).", "search for the saddle point, with the learned potential OrbMol-v2 (18 atoms): 265 s on 4 vCPUs (AMD EPYC).", "PBE0-D3(BJ) saddle search and vibrations, in the DFT code (18 atoms): 76 s on 8 vCPUs (AMD EPYC)."]}